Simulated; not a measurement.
{"formula": "CoIr", "space_group": "P-6m2", "property": "relaxed structure and formation energy", "method": {"name": "r²SCAN", "program": "dft", "known_error": "On magnetic metals in our tests, it missed measured formation enthalpies by 0.08 eV per atom and volumes by 2% on average. Its competing phases and elements may have used any of our builds. Put on one zero, their energies agreed within 0.13 meV per atom in nine of ten, but about one magnetic run in fifty ended in another state."}, "notes": ["A learned potential took the relaxation's first steps, and DFT finished it. No distortion of lower symmetry was looked for, except any that an order of spins or orbitals brings, so the crystal may be unstable against one.", "The values with spin–orbit coupling rest on a further run, with no atom moved and the spins started along c. All the others leave it out.", "The hull is built from a list of measured and predicted phases of these elements, in the same method. Most of those were relaxed by a learned potential and then loosely by DFT, which in a few left the potential's cell as it was.", "In our tests the cohesive energies of 22 transition metals missed by 0.4 eV per atom on average, and a compound carries its elements' errors in proportion.", "The states at the Fermi level are averaged over about 0.1 eV.", "The formation energy is relative to ferromagnetic fcc Co (lower in r²SCAN than its usual form) and fcc Ir.", "The relaxed crystal is itself among the listed phases, one from the Materials Project.", "r²SCAN puts the magnetic metals Cr, Fe and Co too low in energy beside many of their compounds, so one that has been made can seem unstable, most of all where that element is among its competing phases. In our tests, the formation energies of CoSb, Co₂P, Zr₂Co, HfCo₂, FeGe, FeSi and Cr₃Si lay about 0.1 to 0.2 eV per atom above measured ones, but those of Pt's alloys with Cr or Fe (CrPt₃, FePt, FePt₃ and Fe₃Pt) lay about as far below.", "r²SCAN can give a metal moments that are too large, or that the real one lacks, and can choose the wrong order."], "caution": "Some of these results are doubtful; see the notes after them.", "values": {"formation_energy_eV_per_atom": 0.011, "energy_above_hull_meV_per_atom": 11, "cohesive_energy_eV_per_atom": 5.91, "band_gap_eV": 0.0, "states_at_fermi_level_per_eV_per_atom": 0.72, "unenhanced_sommerfeld_coefficient_mJ_per_K2_per_mol_of_atoms": 1.7, "density_g_per_cm3": 16.17, "volume_Å3_per_atom": 12.89, "magnetic_order": "ferromagnetic", "kind_of_order_is_decided_in_this_method": true, "net_moment_μB_per_formula_unit": 2.6, "formation_energy_with_spin_orbit_eV_per_atom": 0.001, "band_gap_with_spin_orbit_eV": 0.0, "states_at_fermi_level_with_spin_orbit_per_eV_per_atom": 0.83, "dimensions_of_bonding": 3, "is_polar": false, "nearest_neighbours_Å": {"Co–Ir": 2.6}, "neighbours": {"Co": "6 Ir at 2.60 Å and 6 Co at 2.67 Å [anticuboctahedron]", "Ir": "6 Co at 2.60 Å and 6 Ir at 2.67 Å [anticuboctahedron]"}, "lowest_mixture_of_other_formulas": [{"formula": "Co", "share_of_atoms": 0.5}, {"formula": "Ir", "share_of_atoms": 0.5}], "energy_above_that_mixture_meV_per_atom": 11}, "structure": {"cell": {"a": 2.668, "c": 4.183}, "sites": [["Co", "1a", 0, 0, 0], ["Ir", "1d", "1/3", "2/3", 0.5]], "relaxed_in": "r²SCAN", "before_relaxation": {"source": "a calculated one from the Materials Project", "space_group": "P-6m2", "cell": {"a": 2.675, "c": 4.103}, "sites": [["Co", "1a", 0, 0, 0], ["Ir", "1d", "1/3", "2/3", 0.5]]}}, "notes_on_the_results": {"notes": ["Another structure of this formula, one from Alexandria in space group I4_1/amd, lies 49 meV per atom above the crystal.", "Not all of this formula's structures in our list were calculated, and another may lie nearer to the crystal in energy than the one that is 49 meV per atom higher."]}, "run_times": {"relaxation_and_ground_state": ["r²SCAN single point, 15 runs: from 12 s (2 atoms, 3,564 k-points, light settings) to 73 s (8 atoms, 1,200 k-points, spin-polarised, light settings) on 4 vCPUs, summing to 6.6 min.", "r²SCAN single point (8 atoms, 2,500 k-points, spin-polarised): 15 s on 16 vCPUs (AMD EPYC).", "r²SCAN relaxation, 4 runs (spin-polarised): from 13 s (2 atoms, 4,332 k-points, 5 steps) to 47 s (8 atoms, 588 k-points, 6 steps) on 4 vCPUs, summing to 2.1 min.", "r²SCAN relaxation, 3 runs (spin-polarised): from 9 s (2 atoms, 10,000 k-points, 4 steps) to 32 s (8 atoms, 2,500 k-points, 4 steps) on 16 vCPUs (AMD EPYC), summing to 54 s.", "r²SCAN single point (2 atoms, 3,564 k-points, spin-polarised, light settings): 22 s on 4 vCPUs (Intel Xeon).", "r²SCAN single point with band energies (2 atoms, 10,000 k-points, bands at 549 k-points, spin-polarised): 4 s on one H100 GPU.", "r²SCAN single point with density of states (2 atoms, 6,174 k-points, spin-polarised): 3 s on one H100 GPU.", "r²SCAN+SOC single point with density of states (2 atoms, 6,174 k-points): 26 s on 16 vCPUs (AMD EPYC).", "Together these used 62 vCPU-minutes and 7 s of an H100."]}}